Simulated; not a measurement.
{"material": "amorphous In₆₀Sn₄₀ oxide", "family": "amorphous oxide semiconductors", "design": {"base": "Sn", "second": "In", "second_percent": 60, "third": null, "third_percent": 0, "fourth": null, "fourth_percent": 0}, "nominal_atomic_percent": {"In": 22.22, "O": 62.96, "Sn": 14.81}, "method": "One cell of this glass, which learned potentials quenched from the melt and DFT then relaxed. One cell's values scatter about the glass's. Springs kept the hot anions from pairing. So fast a quench leaves more disorder than a real glass has, and the composition may really crystallise or unmix. VASP then calculated the cells in r²SCAN+rVV10 at one k-point, without spin. A cell counts as relaxed if no force is over 0.15 eV/Å. A learned potential proposes how the ions follow a strain or a field, and directions in which it slides are pinned. That can leave one cell's modulus a fifth too high. The moduli are Voigt's averages, an upper bound. Neighbours are counted within 1.32 times the cation's usual distance to its three nearest anions, and their means are over the cations. The mean bond length averages each kind of bond's median. The formation energy is from the elements' crystals and molecules, whose runs had their own cutoff and k-meshes, with no correction. The electrons' responses are plain r²SCAN's. ε∞ is from our DFT code, by perturbation theory on a 3×3×3 mesh, with the cells as VASP had relaxed them. The ions' part of κ is VASP's, with Born charges from a finite field at one k-point. The spectrum is VASP's, of independent electrons on a 3×3×3 mesh, with the empty bands raised by HSE06's shift. Tauc's line is fitted where α is 30,000 to 200,000 per cm, and no gap is given where it ends well below the cells' lowest transitions. The index is at 633 nm, from our DFT code's ε∞, with that spectrum's dispersion.", "check_against_measurements": {"summary": "Against measurements on dense films and bulk glasses of oxides and oxynitrides, this method's mean error, and its root-mean-square error in a change, were: density 1% low and 5% (45 cases); Young's modulus 18% low and 21% (29 cases); index 1% high and 3% (34 cases); dielectric constant κ 3% low and 37% (76 cases); Tauc gap 13% low and 23% (31 cases, and 1 with no value). Over amorphous materials of all sorts, they were 1% high and 2% for 50 bond lengths, and 1% high and 13% for 53 coordination numbers. No formation energy or thermal conductivity was compared. Those cases had ε∞ from VASP's finite field at one k-point, so the index and κ with our DFT code's ε∞ haven't been compared with measurements.", "properties": {"density": {"bar": "met", "least_change_taken_as_resolved": "12%"}, "Young's modulus": {"bar": "missed, with an error in a change of 21% (23% among films), against a bar of 11% and 64% for predicting no change", "least_change_taken_as_resolved": "26%"}, "refractive index": {"bar": "missed, with an error in a change of 4.1% among films, against a bar of 3.5% and 19% for predicting no change", "least_change_taken_as_resolved": "7%"}, "dielectric constant κ": {"bar": "missed, with an error in a change of 37% (45% among films), against a bar of 15% and 90% for predicting no change", "least_change_taken_as_resolved": "57%"}, "mean bond length": {"bar": "missed, with an error in a change of 2.7% among films, against a bar of 2% and 22% for predicting no change", "least_change_taken_as_resolved": "4%"}, "mean coordination number": {"bar": "missed, with an error in a change of 13% (15% among films), against a bar of 10% and 69% for predicting no change", "least_change_taken_as_resolved": "17%"}}}, "atoms_in_the_cell": {"In": 22, "O": 63, "Sn": 15}, "density_g_per_cm3": 6.765, "youngs_modulus_gpa": 114.205, "mean_coordination": 5.892, "mean_bond_length_angstrom": 2.139, "formation_energy_ev_per_atom": -1.759, "static_dielectric_constant": 16.002, "refractive_index": 2.189, "bulk_modulus_gpa": 114.324, "shear_modulus_gpa": 42.821, "electronic_dielectric_constant": 4.466, "hse06_gap_between_levels_at_gamma_ev": 2.025, "failures": [], "structure_from_the_learned_potential": {"cubic_cell_side_angstrom": 10.962, "positions_angstrom": {"In": [[8.627, 1.573, 5.543], [9.93, 8.071, 7.034], [7.327, 9.735, 4.616], [4.949, 8.034, 7.259], [8.766, 4.212, 3.829], [1.948, 7.121, 6.571], [1.678, 0.83, 10.695], [5.4, 4.509, 2.639], [9.334, 2.366, 8.892], [2.522, 2.602, 2.979], [4.918, 2.464, 10.881], [8.721, 7.265, 1.736], [6.638, 0.977, 8.053], [10.945, 5.806, 9.443], [7.751, 4.583, 10.933], [5.182, 4.722, 8.151], [2.834, 10.444, 5.1], [7.547, 1.515, 2.066], [4.644, 10.454, 2.196], [10.66, 9.463, 4.334], [5.368, 1.626, 4.747], [10.621, 3.986, 1.13]], "O": [[1.481, 4.982, 6.624], [0.977, 10.764, 3.307], [9.202, 0.274, 3.926], [4.359, 3.521, 4.164], [8.122, 0.668, 9.428], [5.471, 2.594, 8.888], [9.473, 2.674, 2.449], [6.421, 5.259, 6.383], [1.555, 2.015, 7.467], [10.118, 9.716, 8.415], [1.78, 3.185, 4.803], [0.473, 9.909, 0.178], [3.983, 3.412, 7.034], [4.143, 6.15, 1.595], [7.86, 2.749, 7.245], [6.5, 3.273, 1.16], [1.455, 4.822, 2.16], [3.859, 6.115, 6.838], [8.687, 6.808, 8.161], [10.427, 8.131, 2.61], [6.851, 0.455, 5.997], [5.319, 8.729, 0.846], [10.799, 1.017, 9.667], [4.129, 9.193, 3.796], [2.086, 7.895, 2.27], [4.792, 0.117, 8.584], [10.14, 1.45, 7.035], [3.234, 8.773, 6.446], [9.162, 3.118, 10.802], [9.079, 9.245, 5.653], [7.525, 8.002, 3.371], [0.971, 4.173, 10.401], [1.514, 6.688, 10.839], [3.549, 8.29, 9.93], [3.986, 0.867, 6.161], [9.996, 5.494, 2.716], [6.45, 8.208, 5.867], [3.677, 0.904, 3.461], [3.061, 2.206, 9.982], [3.116, 10.34, 0.586], [7.285, 5.373, 2.966], [9.901, 3.22, 5.177], [9.105, 0.275, 1.166], [10.084, 4.264, 7.972], [8.691, 8.616, 10.82], [5.59, 0.55, 0.537], [8.756, 5.788, 5.45], [7.209, 2.589, 4.037], [9.507, 5.849, 0.12], [5.661, 6.832, 8.856], [6.89, 6.556, 0.242], [6.39, 9.222, 8.99], [7.203, 4.711, 8.983], [2.23, 10.869, 8.776], [0.39, 7.537, 5.123], [5.089, 6.175, 4.107], [0.542, 7.26, 8.095], [3.736, 3.468, 1.443], [0.94, 10.224, 5.995], [6.372, 0.132, 3.251], [4.148, 5.11, 10.158], [1.028, 1.977, 1.51], [2.466, 6.172, 4.321]], "Sn": [[3.757, 7.341, 3.265], [8.202, 4.837, 7.226], [3.206, 4.541, 5.567], [4.864, 9.983, 10.226], [6.956, 6.577, 4.774], [0.535, 0.136, 7.758], [0.439, 3.295, 6.437], [0.655, 6.575, 3.256], [1.933, 8.591, 0.323], [4.873, 6.938, 10.801], [9.545, 10.395, 10.282], [2.551, 4.917, 0.444], [10.525, 0.896, 2.468], [3.474, 1.631, 8.028], [7.507, 7.641, 9.516]]}}, "structure_relaxed_by_dft": {"cubic_cell_side_angstrom": 10.927, "positions_angstrom": {"In": [[8.589, 1.574, 5.522], [9.897, 8.041, 7.001], [7.275, 9.707, 4.614], [4.908, 8.032, 7.249], [8.737, 4.208, 3.814], [1.937, 7.104, 6.543], [1.674, 0.832, 10.657], [5.394, 4.492, 2.628], [9.3, 2.357, 8.871], [2.508, 2.611, 2.968], [4.913, 2.461, 10.835], [8.674, 7.237, 1.739], [6.616, 0.963, 8.03], [10.915, 5.786, 9.404], [7.726, 4.566, 10.908], [5.178, 4.699, 8.12], [2.785, 10.418, 5.048], [7.524, 1.504, 2.051], [4.636, 10.429, 2.188], [10.596, 9.424, 4.313], [5.338, 1.632, 4.738], [10.587, 3.966, 1.123]], "O": [[1.474, 4.972, 6.618], [0.997, 10.734, 3.327], [9.178, 0.279, 3.916], [4.337, 3.517, 4.146], [8.087, 0.662, 9.415], [5.477, 2.588, 8.854], [9.45, 2.664, 2.456], [6.405, 5.225, 6.348], [1.539, 2.0, 7.449], [10.062, 9.666, 8.401], [1.765, 3.167, 4.798], [0.462, 9.872, 0.188], [3.976, 3.386, 7.001], [4.131, 6.123, 1.583], [7.826, 2.74, 7.219], [6.482, 3.258, 1.162], [1.461, 4.799, 2.148], [3.854, 6.097, 6.823], [8.671, 6.774, 8.13], [10.389, 8.117, 2.584], [6.814, 0.453, 5.979], [5.299, 8.693, 0.856], [10.759, 1.012, 9.64], [4.115, 9.168, 3.78], [2.084, 7.872, 2.254], [4.768, 0.106, 8.549], [10.094, 1.433, 7.008], [3.208, 8.758, 6.403], [9.122, 3.088, 10.783], [9.022, 9.213, 5.64], [7.493, 7.991, 3.364], [0.969, 4.138, 10.346], [1.531, 6.657, 10.79], [3.545, 8.262, 9.881], [3.952, 0.849, 6.127], [9.971, 5.483, 2.707], [6.408, 8.188, 5.86], [3.66, 0.911, 3.437], [3.056, 2.198, 9.936], [3.112, 10.312, 0.583], [7.274, 5.375, 2.927], [9.863, 3.227, 5.17], [9.083, 0.263, 1.176], [10.064, 4.246, 7.95], [8.66, 8.577, 10.809], [5.591, 0.553, 0.532], [8.743, 5.79, 5.434], [7.169, 2.602, 4.022], [9.488, 5.829, 0.11], [5.649, 6.821, 8.822], [6.865, 6.532, 0.252], [6.402, 9.212, 8.984], [7.195, 4.709, 8.956], [2.213, 10.809, 8.75], [0.375, 7.503, 5.098], [5.079, 6.152, 4.099], [0.55, 7.247, 8.075], [3.728, 3.446, 1.427], [0.907, 10.17, 5.981], [6.353, 0.14, 3.243], [4.153, 5.081, 10.112], [1.026, 1.971, 1.499], [2.463, 6.153, 4.298]], "Sn": [[3.76, 7.318, 3.245], [8.187, 4.815, 7.195], [3.201, 4.534, 5.554], [4.859, 9.951, 10.196], [6.937, 6.566, 4.766], [0.516, 0.119, 7.74], [0.439, 3.285, 6.424], [0.659, 6.565, 3.231], [1.928, 8.567, 0.312], [4.861, 6.912, 10.762], [9.503, 10.351, 10.262], [2.547, 4.881, 0.423], [10.504, 0.893, 2.469], [3.454, 1.612, 7.988], [7.497, 7.607, 9.485]]}}, "run_times": ["r²SCAN response to a field in our DFT code, 4 runs (97 to 100 atoms): 28 s each on one H100."]}